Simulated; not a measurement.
{"formula": "LuCd3", "space_group": "Cmcm", "property": "plasma frequency and Fermi velocity", "method": {"name": "r²SCAN", "program": "The DFT code and BoltzTraP2 26.3.1", "known_error": "In our tests on 28 metals, its plasma frequencies missed the measured ones by 13% in the median and were mostly too high, most of all in the magnets Fe and FeSn, at 1.7 and 2.6 times the measured."}, "notes": ["BoltzTraP2 interpolated the bands from 200 irreducible k-points. The sums over the Fermi surface are at 300 K, without spin–orbit coupling. The plasma frequency is Drude's, unscreened. All electrons are taken to have one mean free path λ, which isn't calculated. Correlations that make electrons heavier are left out."], "caution": "The crystal's structure or ground state is in some doubt; see the notes after the results.", "structure": {"cell": {"a": 7.135, "b": 10.553, "c": 4.77}, "sites": [["Lu", "4c", 0, 0.1291, 0.25], ["Cd", "4c", 0, 0.6782, 0.25], ["Cd", "8g", 0.2139, 0.4029, 0.25]], "relaxed_in": "r²SCAN", "starting_structure": "a measured one from the Crystallography Open Database"}, "values": {"plasma_frequency_eV": 4.91, "rms_fermi_velocity_1e5_m_per_s": 7.44, "resistivity_times_mean_free_path_1e-16_ohm_m2": 16.2, "lowest_plasma_frequency_eV": 3.78, "highest_plasma_frequency_eV": 5.84, "resistivity_times_mean_free_path_along_best_axis_1e-16_ohm_m2": 11.2, "resistivity_times_mean_free_path_along_worst_axis_1e-16_ohm_m2": 25.3}, "ground_state": {"method": "r²SCAN", "program": "dft", "energy_above_hull_meV_per_atom": 0, "magnetic_order": "none"}, "notes_on_the_results": {"notes": ["The plasma frequency is 5.84 eV along c, 4.88 along b and 3.78 along a, with a root mean square of 4.91. On their own k-mesh, these sums have 0.37 states per eV and atom at the Fermi level.", "The resistivity times λ is 11.2 × 10⁻¹⁶ Ω m² along c, 17.9 along b and 25.3 along a, with a harmonic mean of 16.2.", "The remaining notes are on the crystal's structure and ground state.", "Learned potentials relaxed some other structures of this formula and put them higher, and DFT didn't calculate them, so one may still be lower."]}, "run_times": {"this_property": ["r²SCAN single point with band energies (8 atoms, 252 k-points, bands at 80 k-points): 29 s on 4 vCPUs (AMD EPYC).", "r²SCAN single point with band energies, 2 runs (8 atoms, 252 k-points): 12 s (bands at 320 k-points) and 14 s (bands at 200 k-points) on 16 vCPUs (AMD EPYC).", "BoltzTraP2, band interpolation and Boltzmann transport, 2 runs (8 atoms, 5 bands): 10 s (80 irreducible k-points) and 11 s (200 irreducible k-points) on 4 vCPUs (AMD EPYC).", "Together these used 10 vCPU-minutes."]}}